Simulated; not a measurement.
{"material": "Si₀.₄₆₈₇₅Ge₀.₅₃₁₂₅/Si₀.₈₇₅Sn₀.₁₂₅ on Si₀.₂₅Ge₀.₇₅(001)", "family": "junctions of silicon, germanium and tin", "design": {"substrate": "Si0.25Ge0.75", "face": "001", "first": "Si0.46875Ge0.53125", "second": "Si0.875Sn0.125"}, "junction": "Si₀.₄₆₈₇₅Ge₀.₅₃₁₂₅/Si₀.₈₇₅Sn₀.₁₂₅ on Si₀.₂₅Ge₀.₇₅(001)", "substrate": "Si0.25Ge0.75", "face": "001", "method": "VASP. Each layer is strained to the substrate's lattice and relaxed in r²SCAN+rVV10. Its band edges are HSE06's, plus the shift that spin–orbit coupling gives the valence edge in r²SCAN. A superlattice of the two, relaxed in r²SCAN, lines them up. An alloy's conduction edge is the centre of its lowest unfolded valley. Its valence edge comes from the centre of its cell's three top levels, split again by the standard three-band formula, with its parents' calculated splitting under this strain and the cell's own strength of spin–orbit coupling.", "check_against_measurements": {"summary": "Against 19 measured junctions on (001), the barrier for holes missed by 0.10 eV on average, which passed narrowly. Most were measured by only one laboratory each, 17 have pure silicon as one side, and only three differ in tin, by up to 10%. The four barriers for electrons all join silicon to alloys with at most 35% germanium, so those in germanium-rich or tin alloys are unchecked, as are junctions of germanium with its tin alloys, the (110) face and the gaps.", "properties": {"barrier for holes": {"bar": "met", "least_change_taken_as_resolved": "0.2 eV"}, "barrier for electrons": {"bar": "missed, with only four measured junctions against the six needed, though those were 0.05 eV off on average", "least_change_taken_as_resolved": "0.2 eV"}}}, "limits": "The atoms are at rest and the interfaces abrupt. Each layer is taken as coherent and uniform, whether or not it could be grown so. This method's gaps are mostly too small, by up to about 0.3 eV in cubic III–V compounds, 0.5 in cubic II–VI ones and 0.9 in ZnO, so it can close a narrow gap that is really open. Against the centre of the top levels in cells of 256 atoms, in r²SCAN without spin–orbit coupling, an alloy's valence edge was mostly within 0.04 eV, but up to 0.12 too low in alloys of very unlike anions, whose highest, partly localised level lay up to 0.18 above it. The small cell also mixes the valleys, so the conduction edge can lie 0.3 eV above the cell's lowest level, and is then uncertain by about 0.1.", "definition": "A barrier is the step in energy that a carrier meets in passing from the first layer into the second, as the mean of the superlattice's two interfaces. For electrons it is the second layer's conduction edge less the first's, and for holes the first layer's valence edge less the second's.", "barriers_eV": {"HSE06": {"electrons": -0.179, "holes": 0.126}, "HSE06 with spin–orbit coupling": {"electrons": -0.179, "holes": 0.111}}, "alignment_as_calculated": "of type II, with electrons in the second layer and holes in the first, whose edges lie 0.66 eV apart, though its smaller barrier is near enough to zero for the method's error to change the type", "first_layer": {"material": "Si0.46875Ge0.53125", "cell": "one special quasirandom structure of 32 atoms", "unstrained_a_by_Vegards_law_A": 5.548, "mean_strain_in_plane_percent": 0.87, "strain_along_growth_axis_percent": -0.9, "mean_tensile_stress_in_plane_GPa": 1.6, "mean_bond_lengths_A": {"Ge–Ge": 2.448, "Si–Ge": 2.405, "Si–Si": 2.369}, "band_gap_eV": {"HSE06": 0.871, "HSE06 with spin–orbit coupling": 0.836}, "HSE06_valleys_above_conduction_edge_eV": {"Δ": [0.2, 0.2, 0.0], "X": [0.32, 0.3, 0.14], "L": [0.43, 0.44, 0.44, 0.45], "Γ": [1.35]}, "splitting_of_top_two_valence_bands_from_its_parents_under_this_strain_eV": 0.087, "small_cells_own_highest_level_above_the_valence_edge_eV": -0.002, "structure_before_relaxing": {"cell_A": [[7.914, 0.0, 0.0], [0.0, 7.914, 0.0], [0.0, 0.0, 11.007]], "symbols": ["Ge", "Ge", "Ge", "Ge", "Si", "Si", "Si", "Ge", "Ge", "Si", "Ge", "Ge", "Si", "Ge", "Ge", "Ge", "Ge", "Si", "Si", "Si", "Si", "Ge", "Si", "Si", "Ge", "Ge", "Ge", "Si", "Si", "Si", "Ge", "Si"], "positions_A": [[0.0, 0.0, 0.688], [1.978, 0.0, 2.064], [1.978, 1.978, 3.44], [0.0, 1.978, 4.815], [0.0, 0.0, 6.191], [1.978, 0.0, 7.567], [1.978, 1.978, 8.943], [0.0, 1.978, 10.319], [0.0, 3.957, 0.688], [1.978, 3.957, 2.064], [1.978, 5.935, 3.44], [0.0, 5.935, 4.815], [0.0, 3.957, 6.191], [1.978, 3.957, 7.567], [1.978, 5.935, 8.943], [0.0, 5.935, 10.319], [3.957, 0.0, 0.688], [5.935, 0.0, 2.064], [5.935, 1.978, 3.44], [3.957, 1.978, 4.815], [3.957, 0.0, 6.191], [5.935, 0.0, 7.567], [5.935, 1.978, 8.943], [3.957, 1.978, 10.319], [3.957, 3.957, 0.688], [5.935, 3.957, 2.064], [5.935, 5.935, 3.44], [3.957, 5.935, 4.815], [3.957, 3.957, 6.191], [5.935, 3.957, 7.567], [5.935, 5.935, 8.943], [3.957, 5.935, 10.319]]}, "structure_after_relaxing": {"cell_A": [[7.914, 0.0, 0.0], [0.0, 7.914, 0.0], [0.0, 0.0, 10.996]], "symbols": ["Ge", "Ge", "Ge", "Ge", "Si", "Si", "Si", "Ge", "Ge", "Si", "Ge", "Ge", "Si", "Ge", "Ge", "Ge", "Ge", "Si", "Si", "Si", "Si", "Ge", "Si", "Si", "Ge", "Ge", "Ge", "Si", "Si", "Si", "Ge", "Si"], "positions_A": [[-0.034, 0.014, 0.711], [1.995, 0.004, 2.068], [2.009, 2.009, 3.458], [-0.027, 1.978, 4.831], [0.024, 0.012, 6.218], [1.994, 0.031, 7.533], [2.009, 1.951, 8.911], [0.0, 1.979, 10.253], [0.026, 3.944, 0.711], [1.995, 3.952, 2.067], [2.009, 5.904, 3.46], [-0.001, 5.935, 4.868], [-0.032, 3.944, 6.218], [1.994, 3.926, 7.532], [2.01, 5.966, 8.912], [-0.004, 5.936, 10.306], [3.992, 0.012, 0.652], [5.918, 0.03, 2.088], [5.904, 1.95, 3.458], [3.982, 1.978, 4.83], [3.933, 0.011, 6.164], [5.921, 0.026, 7.539], [5.905, 2.006, 8.912], [3.957, 1.979, 10.255], [3.929, 3.946, 0.652], [5.918, 3.927, 2.089], [5.905, 5.966, 3.459], [3.958, 5.935, 4.862], [3.99, 3.945, 6.164], [5.921, 3.93, 7.539], [5.904, 5.905, 8.913], [3.961, 5.936, 10.303]]}}, "second_layer": {"material": "Si0.875Sn0.125", "cell": "one special quasirandom structure of 32 atoms", "unstrained_a_by_Vegards_law_A": 5.569, "mean_strain_in_plane_percent": 0.48, "strain_along_growth_axis_percent": -0.49, "mean_tensile_stress_in_plane_GPa": 0.9, "mean_bond_lengths_A": {"Si–Si": 2.378, "Si–Sn": 2.54, "Sn–Sn": 2.696}, "band_gap_eV": {"HSE06": 0.817, "HSE06 with spin–orbit coupling": 0.768}, "HSE06_valleys_above_conduction_edge_eV": {"Δ": [0.15, 0.15, 0.0], "X": [0.2, 0.24, 0.06], "L": [0.84, 0.82, 0.84, 0.83], "Γ": [1.83]}, "splitting_of_top_two_valence_bands_from_its_parents_under_this_strain_eV": 0.044, "small_cells_own_highest_level_above_the_valence_edge_eV": 0.029, "structure_before_relaxing": {"cell_A": [[7.914, 0.0, 0.0], [0.0, 7.914, 0.0], [0.0, 0.0, 11.087]], "symbols": ["Si", "Si", "Si", "Si", "Si", "Si", "Si", "Si", "Si", "Si", "Si", "Si", "Si", "Si", "Si", "Si", "Si", "Si", "Si", "Sn", "Si", "Sn", "Si", "Sn", "Si", "Si", "Si", "Si", "Si", "Si", "Sn", "Si"], "positions_A": [[0.0, 0.0, 0.693], [1.978, 0.0, 2.079], [1.978, 1.978, 3.465], [0.0, 1.978, 4.851], [0.0, 0.0, 6.237], [1.978, 0.0, 7.623], [1.978, 1.978, 9.009], [0.0, 1.978, 10.395], [0.0, 3.957, 0.693], [1.978, 3.957, 2.079], [1.978, 5.935, 3.465], [0.0, 5.935, 4.851], [0.0, 3.957, 6.237], [1.978, 3.957, 7.623], [1.978, 5.935, 9.009], [0.0, 5.935, 10.395], [3.957, 0.0, 0.693], [5.935, 0.0, 2.079], [5.935, 1.978, 3.465], [3.957, 1.978, 4.851], [3.957, 0.0, 6.237], [5.935, 0.0, 7.623], [5.935, 1.978, 9.009], [3.957, 1.978, 10.395], [3.957, 3.957, 0.693], [5.935, 3.957, 2.079], [5.935, 5.935, 3.465], [3.957, 5.935, 4.851], [3.957, 3.957, 6.237], [5.935, 3.957, 7.623], [5.935, 5.935, 9.009], [3.957, 5.935, 10.395]]}, "structure_after_relaxing": {"cell_A": [[7.914, 0.0, 0.0], [0.0, 7.914, 0.0], [0.0, 0.0, 11.083]], "symbols": ["Si", "Si", "Si", "Si", "Si", "Si", "Si", "Si", "Si", "Si", "Si", "Si", "Si", "Si", "Si", "Si", "Si", "Si", "Si", "Sn", "Si", "Sn", "Si", "Sn", "Si", "Si", "Si", "Si", "Si", "Si", "Sn", "Si"], "positions_A": [[0.022, 0.002, 0.693], [1.942, -0.017, 2.106], [1.864, 1.993, 3.343], [0.04, 1.993, 4.788], [0.132, -0.009, 6.078], [1.927, -0.04, 7.615], [1.868, 1.977, 8.901], [0.03, 2.006, 10.402], [0.042, 3.968, 0.717], [1.943, 3.97, 2.105], [1.957, 5.911, 3.463], [0.021, 5.916, 4.814], [0.026, 3.964, 6.176], [1.944, 3.99, 7.622], [1.948, 5.931, 9.04], [0.132, 5.928, 10.516], [3.937, -0.086, 0.82], [5.974, -0.038, 2.079], [6.052, 1.975, 3.369], [3.924, 1.989, 4.799], [3.81, -0.115, 6.211], [5.968, 0.067, 7.519], [6.062, 2.105, 8.992], [3.943, 1.998, 10.405], [3.922, 4.049, 0.844], [5.975, 3.992, 2.082], [5.958, 5.934, 3.491], [3.934, 5.906, 4.829], [3.942, 4.047, 6.307], [5.979, 3.905, 7.522], [5.939, 5.834, 9.15], [3.809, 5.924, 10.531]]}}, "superlattice_before_relaxing": {"cell_A": [[7.914, 0.0, 0.0], [0.0, 7.914, 0.0], [0.0, 0.0, 33.119]], "symbols": ["Ge", "Ge", "Ge", "Ge", "Si", "Si", "Si", "Ge", "Ge", "Si", "Ge", "Ge", "Si", "Ge", "Ge", "Ge", "Ge", "Si", "Si", "Si", "Si", "Ge", "Si", "Si", "Ge", "Ge", "Ge", "Si", "Si", "Si", "Ge", "Si", "Ge", "Ge", "Ge", "Ge", "Ge", "Si", "Ge", "Ge", "Ge", "Si", "Si", "Si", "Ge", "Ge", "Ge", "Si", "Si", "Si", "Si", "Si", "Si", "Si", "Si", "Si", "Si", "Si", "Si", "Si", "Si", "Si", "Si", "Si", "Si", "Si", "Si", "Sn", "Si", "Sn", "Si", "Sn", "Si", "Si", "Si", "Si", "Si", "Si", "Sn", "Si", "Si", "Si", "Si", "Si", "Si", "Si", "Si", "Si", "Si", "Si", "Si", "Sn", "Si", "Si", "Si", "Si"], "positions_A": [[7.879, 0.014, 0.711], [1.995, 0.004, 2.068], [2.009, 2.009, 3.458], [7.886, 1.978, 4.831], [0.024, 0.012, 6.218], [1.994, 0.031, 7.533], [2.009, 1.951, 8.911], [0.0, 1.979, 10.253], [0.026, 3.944, 0.711], [1.995, 3.952, 2.067], [2.009, 5.904, 3.46], [7.913, 5.935, 4.868], [7.882, 3.944, 6.218], [1.994, 3.926, 7.532], [2.01, 5.966, 8.912], [7.91, 5.936, 10.306], [3.992, 0.012, 0.652], [5.918, 0.03, 2.088], [5.904, 1.95, 3.458], [3.982, 1.978, 4.83], [3.933, 0.011, 6.164], [5.921, 0.026, 7.539], [5.905, 2.006, 8.912], [3.957, 1.979, 10.255], [3.929, 3.946, 0.652], [5.918, 3.927, 2.089], [5.905, 5.966, 3.459], [3.958, 5.935, 4.862], [3.99, 3.945, 6.164], [5.921, 3.93, 7.539], [5.904, 5.905, 8.913], [3.961, 5.936, 10.303], [7.879, 0.014, 11.707], [1.995, 0.004, 13.063], [2.009, 2.009, 14.454], [7.886, 1.978, 15.827], [0.026, 3.944, 11.707], [1.995, 3.952, 13.063], [2.009, 5.904, 14.456], [7.913, 5.935, 15.864], [3.992, 0.012, 11.648], [5.918, 0.03, 13.084], [5.904, 1.95, 14.453], [3.982, 1.978, 15.826], [3.929, 3.946, 11.648], [5.918, 3.927, 13.085], [5.905, 5.966, 14.455], [3.958, 5.935, 15.858], [0.022, 0.002, 17.187], [1.942, 7.897, 18.599], [1.864, 1.993, 19.837], [0.04, 1.993, 21.282], [0.132, 7.905, 22.572], [1.927, 7.874, 24.109], [1.868, 1.977, 25.395], [0.03, 2.006, 26.896], [0.042, 3.968, 17.21], [1.943, 3.97, 18.599], [1.957, 5.911, 19.957], [0.021, 5.916, 21.308], [0.026, 3.964, 22.67], [1.944, 3.99, 24.116], [1.948, 5.931, 25.534], [0.132, 5.928, 27.01], [3.937, 7.828, 17.314], [5.974, 7.876, 18.573], [6.052, 1.975, 19.863], [3.924, 1.989, 21.293], [3.81, 7.799, 22.705], [5.968, 0.067, 24.013], [6.062, 2.105, 25.486], [3.943, 1.998, 26.899], [3.922, 4.049, 17.338], [5.975, 3.992, 18.576], [5.958, 5.934, 19.985], [3.934, 5.906, 21.323], [3.942, 4.047, 22.801], [5.979, 3.905, 24.016], [5.939, 5.834, 25.644], [3.809, 5.924, 27.025], [0.022, 0.002, 28.27], [1.942, 7.897, 29.683], [1.864, 1.993, 30.92], [0.04, 1.993, 32.365], [0.042, 3.968, 28.294], [1.943, 3.97, 29.682], [1.957, 5.911, 31.04], [0.021, 5.916, 32.391], [3.937, 7.828, 28.397], [5.974, 7.876, 29.656], [6.052, 1.975, 30.946], [3.924, 1.989, 32.376], [3.922, 4.049, 28.421], [5.975, 3.992, 29.659], [5.958, 5.934, 31.068], [3.934, 5.906, 32.406]]}, "superlattice_after_relaxing": {"cell_A": [[7.914, 0.0, 0.0], [0.0, 7.914, 0.0], [0.0, 0.0, 33.119]], "symbols": ["Ge", "Ge", "Ge", "Ge", "Si", "Si", "Si", "Ge", "Ge", "Si", "Ge", "Ge", "Si", "Ge", "Ge", "Ge", "Ge", "Si", "Si", "Si", "Si", "Ge", "Si", "Si", "Ge", "Ge", "Ge", "Si", "Si", "Si", "Ge", "Si", "Ge", "Ge", "Ge", "Ge", "Ge", "Si", "Ge", "Ge", "Ge", "Si", "Si", "Si", "Ge", "Ge", "Ge", "Si", "Si", "Si", "Si", "Si", "Si", "Si", "Si", "Si", "Si", "Si", "Si", "Si", "Si", "Si", "Si", "Si", "Si", "Si", "Si", "Sn", "Si", "Sn", "Si", "Sn", "Si", "Si", "Si", "Si", "Si", "Si", "Sn", "Si", "Si", "Si", "Si", "Si", "Si", "Si", "Si", "Si", "Si", "Si", "Si", "Sn", "Si", "Si", "Si", "Si"], "positions_A": [[7.867, 0.011, 0.649], [1.962, -0.021, 2.066], [2.007, 2.014, 3.43], [7.889, 1.979, 4.828], [0.026, 0.027, 6.245], [1.998, 0.036, 7.552], [2.013, 1.95, 8.934], [0.002, 1.979, 10.279], [0.009, 3.955, 0.638], [1.963, 3.982, 2.053], [1.969, 5.902, 3.489], [7.916, 5.935, 4.935], [7.883, 3.931, 6.246], [1.999, 3.92, 7.552], [2.01, 5.966, 8.932], [7.911, 5.933, 10.336], [3.998, -0.117, 0.726], [5.945, 0.001, 2.103], [5.906, 1.952, 3.443], [3.979, 1.979, 4.818], [3.93, 0.013, 6.166], [5.915, 0.031, 7.556], [5.902, 2.007, 8.935], [3.955, 1.979, 10.277], [3.941, 4.082, 0.715], [5.946, 3.96, 2.103], [5.942, 5.969, 3.508], [3.953, 5.935, 4.86], [3.988, 3.944, 6.167], [5.916, 3.924, 7.556], [5.903, 5.903, 8.933], [3.959, 5.933, 10.33], [7.88, 0.016, 11.741], [2.001, 0.009, 13.098], [2.013, 1.998, 14.522], [7.88, 1.967, 15.896], [0.031, 3.939, 11.746], [2.002, 3.942, 13.113], [2.026, 5.908, 14.489], [7.9, 5.935, 15.842], [3.991, 0.017, 11.672], [5.911, 0.036, 13.114], [5.904, 1.946, 14.505], [3.993, 1.968, 15.902], [3.925, 3.937, 11.677], [5.912, 3.916, 13.115], [5.888, 5.963, 14.465], [3.972, 5.935, 15.91], [-0.003, -0.042, 17.245], [1.971, 7.881, 18.561], [1.867, 2.002, 19.771], [0.062, 1.994, 21.257], [0.146, 7.895, 22.534], [1.926, 7.871, 24.089], [1.865, 1.978, 25.37], [0.037, 2.012, 26.873], [-0.025, 3.985, 17.224], [1.969, 3.976, 18.496], [1.995, 5.893, 19.908], [0.034, 5.908, 21.252], [0.036, 3.967, 22.639], [1.943, 3.991, 24.097], [1.949, 5.931, 25.513], [0.141, 5.927, 26.992], [3.968, 7.909, 17.249], [5.953, 7.886, 18.595], [6.054, 1.969, 19.886], [3.905, 1.991, 21.272], [3.805, 7.801, 22.688], [5.976, 0.067, 23.985], [6.066, 2.109, 25.466], [3.938, 2.005, 26.878], [3.989, 3.95, 17.228], [5.952, 3.97, 18.599], [5.927, 5.929, 19.977], [3.93, 5.898, 21.324], [3.94, 4.04, 22.792], [5.986, 3.905, 23.992], [5.939, 5.832, 25.629], [3.8, 5.922, 27.01], [0.025, 0.009, 28.238], [1.933, 7.912, 29.663], [1.857, 1.966, 30.967], [-0.026, 1.978, 32.353], [0.06, 3.968, 28.283], [1.934, 3.97, 29.728], [1.943, 5.958, 31.055], [-0.015, 5.946, 32.396], [3.929, 7.832, 28.373], [5.976, 7.88, 29.611], [6.05, 1.987, 30.877], [3.976, 1.977, 32.357], [3.899, 4.051, 28.418], [5.977, 4.001, 29.608], [5.969, 5.936, 31.013], [3.969, 5.946, 32.346]]}, "run_times": ["r²SCAN+rVV10 relaxation of a strained layer in VASP, 2 runs (32 atoms): 1,174 to 1,511 s each on 16 vCPUs (AMD EPYC).", "r²SCAN and HSE06 levels of a strained layer in VASP, 2 runs (32 atoms): 1,026 to 2,152 s each on 16 vCPUs (AMD EPYC).", "r²SCAN levels of a strained layer, without and with spin–orbit coupling, in VASP, 2 runs (32 atoms): 581 to 593 s each on 16 vCPUs (AMD EPYC, Intel Xeon).", "r²SCAN relaxation of the superlattice in VASP (96 atoms): 858 s on 60 vCPUs (AMD EPYC)."]}